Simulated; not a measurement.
{"formula": "VRh3", "space_group": "Pm-3m", "property": "relaxed structure and formation energy", "method": {"name": "r²SCAN", "program": "dft", "known_error": "On alloys and other crystals with few anions or none in our tests, it missed measured formation enthalpies by 0.05 eV per atom and volumes by 1.5% on average."}, "notes": ["A learned potential took the relaxation's first steps, and DFT finished it. No distortion of lower symmetry was looked for, except any that an order of spins or orbitals brings, so the crystal may be unstable against one.", "The hull is built from a list of measured and predicted phases of these elements, in the same method. Most of those were relaxed by a learned potential and then loosely by DFT, which in a few left the potential's cell as it was.", "In our tests the cohesive energies of 22 transition metals missed by 0.4 eV per atom on average, and a compound carries its elements' errors in proportion.", "The states at the Fermi level are averaged over about 0.1 eV.", "The formation energy is relative to bcc V and fcc Rh.", "A real form can lie above another if it is made at high pressure or temperature. DFT can also misrank two forms, as r²SCAN puts rutile above anatase, and hcp Co above bcc."], "caution": "Some of these results are doubtful; see the notes after them.", "values": {"formation_energy_eV_per_atom": -0.415, "energy_above_hull_meV_per_atom": 9, "cohesive_energy_eV_per_atom": 5.66, "band_gap_eV": 0.0, "states_at_fermi_level_per_eV_per_atom": 0.52, "unenhanced_sommerfeld_coefficient_mJ_per_K2_per_mol_of_atoms": 1.24, "density_g_per_cm3": 11.11, "volume_Å3_per_atom": 13.44, "magnetic_order": "none", "dimensions_of_bonding": 3, "is_polar": false, "nearest_neighbours_Å": {"V–Rh": 2.67}, "neighbours": {"V": "12 Rh at 2.67 Å [cuboctahedron]", "Rh": "4 V at 2.67 Å and 8 Rh at 2.67 Å [cuboctahedron]"}, "shortest_distances_of_other_pairs_Å": {"V–V": 3.77}, "lowest_mixture_of_other_formulas": [{"formula": "V3Rh7", "space_group": "C2/m", "share_of_atoms": 0.625, "formation_energy_eV_per_atom": -0.403, "structure_is_from": "Alexandria"}, {"formula": "VRh5", "space_group": "Cmmm", "share_of_atoms": 0.375, "formation_energy_eV_per_atom": -0.291, "structure_is_from": "OQMD"}], "energy_above_that_mixture_meV_per_atom": -54}, "measured": ["Measured at an unlisted temperature: a = 3.784 Å (Waterstrat and Manuszewski, Journal of the Less-Common Metals 52, 293, 1977; COD 1523066). The relaxed volume is 0.8% smaller.", "Measured: volume 13.55 Å³/atom (diffraction).", "Measured: volume 13.66 Å³/atom (diffraction)."], "structure": {"cell": {"a": 3.774}, "sites": [["V", "1a", 0, 0, 0], ["Rh", "3c", 0, 0.5, 0.5]], "relaxed_in": "r²SCAN", "before_relaxation": {"source": "a measured one from the Crystallography Open Database", "space_group": "Pm-3m", "cell": {"a": 3.784}, "sites": [["V", "1a", 0, 0, 0], ["Rh", "3c", 0, 0.5, 0.5]]}}, "notes_on_the_results": {"notes": ["The crystal lies 9 meV per atom above another structure of this formula, one from the Materials Project in space group P6_3/mmc. That structure has a formation energy of −0.424 eV per atom and 13.4 Å³ per atom, and is listed with 8 atoms in its primitive cell. On its own mesh of k-points, that structure's gap is zero in r²SCAN.", "The relaxed crystal is itself among the listed phases, one from the Materials Project, and the Materials Project or the COD lists a sample in its space group.", "No lower state came from starting with parallel or opposed spins."]}, "run_times": {"relaxation_and_ground_state": ["r²SCAN single point, 9 runs: from 3 s (4 atoms, 686 k-points, light settings) to 33 s (8 atoms, 432 k-points, spin-polarised, light settings) on 4 vCPUs (Intel Xeon), summing to 2.4 min.", "r²SCAN relaxation, 2 runs (4 atoms, 4 steps): 15 s (686 k-points) and 29 s (4,000 k-points) on 4 vCPUs (Intel Xeon).", "r²SCAN single point with band energies (4 atoms, 864 k-points, bands at 140 k-points): 11 s on 4 vCPUs (Intel Xeon).", "Together these used 13 vCPU-minutes."]}}